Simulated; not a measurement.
{"formula": "Rb2ZnGeCl6", "space_group": "R-3", "property": "relaxed structure and formation energy", "method": {"name": "r²SCAN+rVV10", "program": "dft"}, "notes": ["The hull is built from a list of measured and predicted phases of these elements, in the same method. Most of those were relaxed by a learned potential and then loosely by DFT, which in a few left the potential's cell as it was.", "The formation energy is relative to bcc Rb, hcp Zn, diamond Ge and Cl₂ molecules.", "Our list of phases has no other structure of this formula, so none was compared.", "The gap of a halide in r²SCAN+rVV10 is typically 25 to 35% too narrow, by our tests."], "values": {"formation_energy_eV_per_atom": -1.653, "energy_above_hull_meV_per_atom": 40, "cohesive_energy_eV_per_atom": 3.18, "band_gap_eV": 2.1, "gap_is_direct": false, "least_direct_gap_eV": 2.98, "density_g_per_cm3": 3.36, "volume_Å3_per_atom": 25.75, "magnetic_order": "none", "dimensions_of_bonding": 3, "is_polar": false, "nearest_neighbours_Å": {"Zn–Cl": 2.45, "Ge–Cl": 2.61, "Rb–Cl": 3.43}, "neighbours": {"Rb": "12 Cl (3 at 3.43, 6 at 3.57 and 3 at 3.72 Å) [RbCl₁₂ cuboctahedron]", "Zn": "6 Cl at 2.45 Å [ZnCl₆ octahedron]", "Ge": "6 Cl at 2.61 Å [GeCl₆ octahedron]", "Cl": "1 Zn at 2.45 Å, 1 Ge at 2.61 Å (Zn–Cl–Ge 174°) and 4 Rb (1 at 3.43, 2 at 3.57 and 1 at 3.72 Å)"}, "lowest_mixture_of_other_formulas": [{"formula": "RbGeCl3", "space_group": "P2_1/m", "share_of_atoms": 0.5, "formation_energy_eV_per_atom": -1.565, "structure_is_from": "the Materials Project"}, {"formula": "Rb2ZnCl4", "space_group": "Pnma", "share_of_atoms": 0.35, "formation_energy_eV_per_atom": -1.991, "structure_is_from": "the Materials Project"}, {"formula": "ZnCl2", "space_group": "P4_2/nmc", "share_of_atoms": 0.15, "formation_energy_eV_per_atom": -1.424, "structure_is_from": "the Materials Project"}], "energy_above_that_mixture_meV_per_atom": 40}, "structure": {"cell": {"a": 7.15, "c": 17.446}, "sites": [["Rb", "6c", 0, 0, 0.25], ["Zn", "3a", 0, 0, 0], ["Ge", "3b", 0, 0, 0.5], ["Cl", "18f", 0.011, 0.4857, 0.7474]], "relaxed_in": "r²SCAN+rVV10", "before_relaxation": {"source": "a calculated one from the Alexandria database", "space_group": "R3", "cell": {"a": 7.515, "c": 22.94}, "sites": [["Rb", "3a", 0, 0, 0], ["Rb", "3a", 0, 0, 0.4935], ["Zn", "3a", 0, 0, 0.2338], ["Ge", "3a", 0, 0, 0.7805], ["Cl", "9b", 0.0694, 0.3516, 0.8959], ["Cl", "9b", 0.0929, 0.724, 0.3948]]}}, "notes_on_the_results": {"notes": ["DFT reaches this structure both by itself and after a learned potential has taken the relaxation's first steps. No distortion of lower symmetry was looked for, except any that an order of spins or orbitals brings, so the crystal may be unstable against one.", "The crystal's relaxation began in space group R3 with 10 atoms in the primitive cell, and ended within 0.03 Å of the higher symmetry of space group R-3.", "Through its 6 Cl, Zn shares corners with 6 Ge. Through its 6 Cl, Ge shares corners with 6 Zn. That count leaves out Rb.", "No moments survive from a start with parallel spins.", "The band gap is indirect, from the zone-boundary point k = (0, 0.5, 1) to the zone-boundary point k = (0.5, 0, 0.5). The least direct gap lies at a point near k = (0.41, 0.13, 0.64). Here k is in the reciprocal axes of the conventional cell."], "on_the_method": {"known_error": "On compounds with a large volume per atom in our tests, it missed measured formation enthalpies by 0.06 eV per atom and volumes by 1.7% on average. Its competing phases and elements may have used any of our builds. Put on one zero, their energies agreed within 0.13 meV per atom in nine of ten, but about one magnetic run in fifty ended in another state."}}, "run_times": {"relaxation_and_ground_state": ["The learned potential PET-MAD, first guess at the structure, which DFT may not use (10 atoms): 11 s on 4 vCPUs (AMD EPYC).", "r²SCAN+rVV10 single point, 2 runs (10 atoms, spin-polarised): 24 s (50 k-points) and 27 s (25 k-points) on 4 vCPUs (Intel Xeon).", "r²SCAN+rVV10 relaxation, 3 runs (10 atoms): from 10 s (50 k-points, 6 steps) to 20 s (50 k-points, 7 steps) on 16 vCPUs (Intel Xeon), summing to 40 s.", "r²SCAN+rVV10 relaxation, 2 runs (10 atoms): 9 s (3×3×3 k-mesh, 2 steps) and 43 s (25 k-points, 13 steps) on 4 vCPUs (Intel Xeon).", "r²SCAN+rVV10 single point with band energies, 4 runs (10 atoms, 50 k-points): from 12 s (bands at 18 k-points) to 22 s (bands at 41 k-points) on 4 vCPUs (Intel Xeon), summing to 64 s.", "Together these used 23 vCPU-minutes."]}}